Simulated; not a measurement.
{"formula": "SrNiAgGe", "space_group": "P4/nmm", "property": "orbital make-up of the electronic states", "method": {"name": "r²SCAN, with Löwdin's projections of the states", "program": "our DFT code", "known_error": "In our tests on 61 crystals, our DFT code and VASP agreed within 0.05 eV on a centre and 1 point on a share nine times in ten, but another choice of orbitals often changes a share by 10 to 60% of itself, and typically moves a centre by 0.1 eV, or by 0.3 for an early metal's d and 0.7 for a metal's p."}, "notes": ["Our DFT code projects the states on free atoms' orbitals, made orthogonal by Löwdin's method, and our own script averages over energy, so counts and shares are approximate.", "A shell's centre is the mean energy of the middle 80% of its filled states, over all its element's atoms, and its marks are the means around their 10% and 90% points. Its count includes its share of the bonds, so a formally empty shell has one too.", "Energies are from the Fermi level, and states are counted down to −12 eV, or −17 for Ge 4s and Ge 4p. A shell may have gaps between its marks, so its centre is a mean and needn't be a level. Weight in a distant band can pull a mark far out, and the centre too.", "Densities of states are of both spins, and are converged to about 5%, except beside narrow peaks and in dips. Those at the Fermi level are averaged over about 0.1 eV, so beside a steep edge they take in its tail.", "The rest of the states lies in shells that aren't named, such as most elements' outer s, or in no orbital, as between the atoms. Most metals' empty p shells aren't projected on, so their neighbours' counts and shares take in part of that weight.", "The empty d shell of Sr is projected on for the shares, and not for the counts.", "The d shell of Sr is wide enough to take in part of the neighbours' states, so its weight at the Fermi level can be too high."], "values": {"filled_shells": {"Ni 3d": {"electrons_per_atom": 8.9, "centre_eV": -2.2, "lower_mark_eV": -3.5, "upper_mark_eV": -1.0}, "Ag 4d": {"electrons_per_atom": 9.9, "centre_eV": -4.78, "lower_mark_eV": -5.6, "upper_mark_eV": -4.0}, "Ge 4s": {"electrons_per_atom": 1.6, "centre_eV": -8.9, "lower_mark_eV": -10.2, "upper_mark_eV": -4.7}, "Ge 4p": {"electrons_per_atom": 3.5, "centre_eV": -2.94, "lower_mark_eV": -4.7, "upper_mark_eV": -0.6}}, "states_at_the_fermi_level_per_eV_per_atom": 0.7, "mean_states_per_eV_per_atom_in_ranges_from_the_fermi_level": {"−1.5 to 0 eV": 0.54, "−0.3 to 0 eV": 0.68, "0 to 0.3 eV": 0.59, "0 to 1.5 eV": 0.48}, "shares_at_the_fermi_level_percent": {"Ni 3d": 29, "Sr 4d": 24, "Ge 4p": 22, "Ge 4s": 2, "Ag 4d": 1, "the rest": 22}, "states_at_the_fermi_level_per_eV_per_atom_of_its_element": {"Sr 4d": 0.68, "Ni 3d": 0.81, "Ag 4d": 0.036, "Ge 4s": 0.052, "Ge 4p": 0.62}}, "structure": {"origin_choice": 2, "cell": {"a": 4.001, "c": 10.931}, "sites": [["Sr", "2c", 0.25, 0.25, 0.2502], ["Ni", "2a", 0.75, 0.25, 0], ["Ag", "2b", 0.75, 0.25, 0.5], ["Ge", "2c", 0.25, 0.25, 0.8904]], "relaxed_in": "r²SCAN", "starting_structure": "a calculated one from the Alexandria database"}, "ground_state": {"method": "r²SCAN", "program": "our DFT code", "energy_above_hull_meV_per_atom": 89, "magnetic_order": "none"}, "notes_on_the_results": {"notes": ["Within 1.5 eV of the Fermi level the density of states, per eV and atom and averaged over about 0.1 eV, is highest (1.11) at the lower end of that range. Within 1.5 eV of the Fermi level it is lowest (0.15) at −0.75 eV."]}, "run_times": {"this_property": ["Our DFT code, r²SCAN single point with density of states, 2 runs (8 atoms, 324 k-points, 1,536-point k-mesh for the density of states): 29 to 35 s each on 16 vCPUs (Intel Xeon).", "Of these, the runs added for the analysis of the shells (methods run: r²SCAN) used 7.7 vCPU-minutes.", "Of these, the runs added for the analysis of the Fermi level (methods run: r²SCAN) used 9.3 vCPU-minutes.", "A calculation may also rest on runs that weren't added for it."]}}